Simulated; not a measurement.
{"formula": "Ba3CuTa2O9", "space_group": "C2/m", "property": "orbital make-up of the electronic states", "method": {"name": "r²SCAN+U (U = 3 eV on Cu), with Löwdin's projections of the states", "program": "our DFT code", "known_error": "In our tests on eleven compounds of Cr to Ni, VASP's U, which acts on other orbitals than our DFT code's, gave the d states 1 to 9 points more of the valence edge, in one made the lowest empty state another band's, and moved the d states' centre up by up to 0.4 eV and the anion's p down by up to 0.6 in the five where those were compared, while another choice of orbitals often changes a share by 10 to 60% of itself."}, "notes": ["Our DFT code projects the states on free atoms' orbitals, made orthogonal by Löwdin's method, and our own script averages over energy, so counts and shares are approximate.", "A shell's centre is the mean energy of the middle 80% of its filled states, over all its element's atoms, and its marks are the means around their 10% and 90% points. Its count includes its share of the bonds, so a formally empty shell has one too.", "What a shell has below the lowest energy that is counted, as in the 2s bands of N, O and F, is left out, so its count can be short.", "Energies are from the valence-band top, and states are counted down to −12 eV, or −17 for Ba 5p. A shell may have gaps between its marks, so its centre is a mean and needn't be a level. Weight in a distant band can pull a mark far out, and the centre too.", "The U lowers the filled states of the shell that it acts on and raises the empty ones, so these figures depend on its size.", "The shares of the highest filled and the lowest empty state are means over any states that are degenerate with them. Those within 0.3 eV can differ, since a flatter band nearby can outweigh that state.", "The rest of the states lies in shells that aren't named, such as most elements' outer s, or in no orbital, as between the atoms. Most metals' empty p shells aren't projected on, so their neighbours' counts and shares take in part of that weight.", "The empty d shell of Ba is projected on for the shares, and not for the counts.", "The d shell of Ba is wide enough to take in part of the neighbours' states, so its weight in the filled states can be too high.", "These states are calculated without spin–orbit coupling, which would split Ba 5p and Ta 5d.", "The remaining notes are on the crystal's structure and ground state.", "In our tests on ten oxides and oxychlorides of divalent Cu, the gap in r²SCAN with a U missed measured ones by 0.4 eV on average, and was from 1.0 too narrow to 0.4 too wide.", "r²SCAN+U can choose the wrong magnetic order, or give one to a crystal that really has none.", "With a U, an order of the d orbitals can distort a crystal far more than it really does."], "caution": "The crystal's structure or ground state is in some doubt; see the notes after the results.", "values": {"filled_shells": {"Ba 5p": {"electrons_per_atom": 5.9, "centre_eV": -10.42, "lower_mark_eV": -10.7, "upper_mark_eV": -9.0}, "Cu 3d": {"electrons_per_atom": 9.2, "centre_eV": -3.23, "lower_mark_eV": -4.9, "upper_mark_eV": -0.9}, "Ta 5d": {"electrons_per_atom": 2.5, "centre_eV": -3.41, "lower_mark_eV": -5.5, "upper_mark_eV": -2.1}, "O 2p": {"electrons_per_atom": 5.1, "centre_eV": -2.04, "lower_mark_eV": -4.4, "upper_mark_eV": -0.5}}, "shares_within_0.3_eV_of_the_valence_band_top_percent": {"O 2p": 84, "Cu 3d": 11, "Ba 5d": 1, "Ta 5d": 1, "the rest": 3}, "shares_within_0.3_eV_of_the_conduction_band_bottom_percent": {"Cu 3d": 70, "O 2p": 21, "Ta 5d": 3, "the rest": 6}, "shares_of_the_highest_filled_state_percent": {"O 2p": 72, "Cu 3d": 24, "Ta 5d": 1, "the rest": 4}, "shares_of_the_lowest_empty_state_percent": {"Cu 3d": 70, "O 2p": 19, "Ta 5d": 5, "the rest": 6}}, "structure": {"cell": {"a": 10.224, "b": 5.67, "c": 7.13, "beta": 93.6}, "sites": [["Ba", "2a", 0, 0, 0], ["Ba", "4i", 0.3307, 0, 0.6613], ["Cu", "2c", 0, 0, 0.5], ["Ta", "4i", 0.3385, 0, 0.1754], ["O", "2b", 0, 0.5, 0], ["O", "4e", 0.25, 0.25, 0], ["O", "4i", 0.1886, 0, 0.3189], ["O", "8j", 0.0766, 0.2514, 0.6749]], "relaxed_in": "r²SCAN+U (U = 3 eV on Cu)", "starting_structure": "a calculated one from the Open Quantum Materials Database"}, "ground_state": {"method": "r²SCAN+U", "program": "our DFT code", "energy_above_hull_meV_per_atom": 0, "magnetic_order": "antiferromagnetic"}, "notes_on_the_results": {"notes": ["The highest energy at which Ba 5p holds most of the states is −10.08 eV, and the next band begins 4.15 eV above that.", "The remaining notes are on the crystal's structure and ground state.", "The crystal's relaxation began in space group P-3m1 with 15 atoms in the primitive cell, and didn't keep that symmetry.", "The electrons with a U may settle in several states, and this is the lowest that a search found in this cell."]}, "run_times": {"this_property": ["Our DFT code, r²SCAN+U single point with density of states, 2 runs (30 atoms, 60 k-points, 480-point k-mesh for the density of states, spin-polarised): 3.7 to 4.2 min each on 16 vCPUs (AMD EPYC).", "Of these, the runs added for the analysis of the shells (methods run: r²SCAN+U) used 59 vCPU-minutes.", "Of these, the runs added for the analysis of the band edges (methods run: r²SCAN+U) used 67 vCPU-minutes.", "A calculation may also rest on runs that weren't added for it."]}}